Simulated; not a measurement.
{"formula": "BiCdS2Br", "space_group": "C2/m", "property": "lattice thermal conductivity", "of": {"temperature_K": 600}, "method": {"name": "the phonons' Boltzmann equation with three-phonon, four-phonon and isotope scattering, and wave-like tunnelling between branches, on forces from r²SCAN", "program": "The DFT code, phono3py 4.13 and FourPhonon 1.3, with our own scripts for the force constants", "known_error": "In our tests near 300 K, some in PBEsol, crystals that were too anharmonic for this method or had imaginary modes came out at 0.3 to 4 times the measured value."}, "notes": ["An element's sites are numbered in the order in which the structure lists them.", "Wavevectors q are in the reciprocal axes of the conventional cell.", "The vibrations are calculated without spin–orbit coupling, which can shift them with such heavy atoms.", "The remaining notes are on the crystal's structure and ground state.", "Without spin–orbit coupling, the gap in r²SCAN of a compound of Pb, Bi or Po can be far wider than the real one, as it is in PbTe and Bi₂Te₃.", "With spin–orbit coupling a gap in r²SCAN is usually too narrow, so it needn't be nearer the real one than the gap without."], "caution": "Some of these results are doubtful; see the notes after them.", "structure": {"cell": {"a": 13.073, "b": 4.03, "c": 9.656, "beta": 91.58}, "sites": [["Bi", "4i", 0.283, 0, 0.1941], ["Cd", "2a", 0, 0, 0], ["Cd", "2c", 0, 0, 0.5], ["S", "4i", 0.0812, 0, 0.7564], ["S", "4i", 0.3563, 0, 0.9464], ["Br", "4i", 0.3625, 0, 0.57]], "relaxed_in": "r²SCAN", "starting_structure": "a measured one from the Crystallography Open Database"}, "values": {"conductivity_W_per_m_K": null}, "ground_state": {"method": "r²SCAN", "program": "dft", "energy_above_hull_meV_per_atom": 0, "magnetic_order": "none"}, "notes_on_the_results": {"notes": ["The conductivity isn't settled, since at 600 K the calculated widths of its phonons are on average 13.4% of their frequencies, and we trust this perturbation theory only up to 8%. The fitted force constants give no imaginary phonon.", "The solution itself came to 0.59 W/(m K), as a mean over directions. That and the figures below may be far off, and count as no values. In our tests, crystals that were too anharmonic mostly came out at 0.4 to 0.9 times their measured conductivities, but CuI at 4 times. The force constants were fitted to the forces in 142 randomly displaced supercells, with Born charges found by perturbation theory with r²SCAN.", "By direction, the solution came to 0.48 W/(m K) along a, 0.83 along b and 0.44 along c, and its principal values are 0.40, 0.53 and 0.83. The lowest lies 34° from c.", "The heat capacity is 1.61 MJ/(m³ K). In displacements as large as classical thermal motion's, the cubic forces are 28% of the harmonic ones. The strongest bonds set that figure, which says little of a loosely held atom. Over all the modes, most of which carry little heat, the phonons' widths are on average 13.4% of their frequencies. Four-phonon collisions make 22% of the scattering of those that carry the heat.", "Half of the heat is carried by phonons below 31 cm⁻¹, and nine tenths below 135, in a spectrum that reaches 306. Half is carried by free paths of over 3.9 nm, in modes that hold 1.3% of the heat capacity. Half is carried by phonons that are faster than 1.6 km/s, and half by those that live longer than 2.9 ps. These medians follow whichever modes still carry the heat, so more scattering can raise them. Those figures are of the mean over directions. In the worst one, half of the heat is carried by modes that hold 0.30% of the heat capacity, and the carriers' velocities have a median component that way of 1.00 km/s, and their lifetimes a median of 5.2 ps. In the best, those are 1.6%, 1.3 km/s and 1.9 ps.", "By frequency, in steps of 20 cm⁻¹ from zero, the shares of the heat are 25, 35, 13, 8, 4, 2, 2, 2, 1 and 2%, with 5% above 200. By branch, counted from the lowest at each wavevector, the first 6 carry 22, 20, 19, 4, 3 and 3%, and the other 24 together 28%.", "These are the 8 modes with the largest shares of the heat on this mesh of 1,050 wavevectors, each with its number of equivalent wavevectors, its frequency, speed and lifetime, and their joint share: branch 3 at q = (0, 1/15, 0), ×2, 20 cm⁻¹, 3.6 km/s, 14 ps, 3.5%; branch 1 at q = (0, 0, 1/7), ×2, 8 cm⁻¹, 1.7 km/s, 59 ps, 2.6%; branch 3 at q = (1/5, 0, 0), ×2, 16 cm⁻¹, 3.0 km/s, 16 ps, 2.4%; branch 3 at q = (0, 1/15, 1/7), ×4, 24 cm⁻¹, 3.2 km/s, 7.7 ps, 2.3%; branch 1 at q = (1/5, 0, 0), ×2, 10 cm⁻¹, 1.9 km/s, 32 ps, 1.9%; branch 2 at q = (0, 0, 1/7), ×2, 9 cm⁻¹, 1.9 km/s, 32 ps, 1.8%; branch 1 at q = (1/5, 1/15, 0), ×4, 13 cm⁻¹, 1.8 km/s, 18 ps, 1.8%; branch 2 at q = (1/5, 1/15, 0), ×4, 14 cm⁻¹, 1.8 km/s, 17 ps, 1.6%. The modes nearest Γ also stand for the longer waves that the mesh misses, so their shares, and those of the lowest frequencies, depend on the mesh. The four-phonon rates are sampled at random, so the lifetime and share of a mode that is scattered mostly that way can be far off.", "It would be 18% higher without four-phonon scattering, the same with one isotope of each element, and the same by relaxation times, which treat every collision as resisting the flow. Tunnelling between modes gives 42% of it, or 0.25 W/(m K), which is left out of the shares of the heat above. Our own correction for the longest sound waves, which phono3py's mesh samples poorly, gives 7% of the conductivity. In grains of 100 nm, whose walls scatter every phonon, it is 0.55 W/(m K), or 93% as much. That includes 0.25 W/(m K) of tunnelling, which was calculated again with the walls' scattering added to the modes' widths. Of the heat in those grains, tunnelling aside, half is carried below 36 cm⁻¹ and nine tenths below 149, and the lowest three branches carry 56%. With tunnelling, the conductivity within such a grain is 0.45 W/(m K) along a, 0.79 along b and 0.40 along c. Tunnelling isn't calculated again for the mean values without four-phonon scattering and with one isotope of each element, but is held at 0.25 W/(m K).", "By the fitted force constants, the lowest optical mode at Γ is 33 cm⁻¹, moving the atoms mostly along b, with 96% of its kinetic energy on Bi; and the lowest mode of the waves that double the cell, at q = (0, 0, 1/2), is 20 cm⁻¹, moving the atoms mostly along b, with 72% of its kinetic energy on Bi, 17% on Cd (17% on Cd1) and 12% on S. Under 40 cm⁻¹ the fit can be off by tens of cm⁻¹, and can hide a weak instability. A mode can be low because its atoms are heavy, so these shares needn't show which atom is held most loosely.", "At 600 K its phonons are strongly damped. Heat then also shifts their frequencies, which is left out, and can change the value by a third or more.", "A separate calculation of its harmonic spectrum, by frozen waves, found no imaginary mode at its own wavevectors."]}, "run_times": {"this_property": ["Drawing of randomly displaced supercells: 1 s on 4 vCPUs (AMD EPYC).", "r²SCAN single point, 140 runs: from 8 s (40 atoms, 2 k-points) to 29 s (50 atoms, 4 k-points) on 4 vCPUs (AMD EPYC), summing to 43 min.", "r²SCAN single point, 6 runs (50 atoms): from 8 s (6 k-points) to 13 s (2×2×2 k-mesh) on 16 vCPUs (AMD EPYC), summing to 63 s.", "r²SCAN DFPT permittivity and Born charges with their ground state (10 atoms, 60 k-points, further k-points of its own for the field's response): 37 s on 16 vCPUs (AMD EPYC).", "phono3py and FourPhonon, phonon Boltzmann transport with three-phonon scattering and randomly sampled four-phonon processes, after a fit of force constants to given forces (10 atoms, 1,050 three-phonon q-points): 7.7 min on 16 vCPUs (AMD EPYC).", "Together these used 5.3 vCPU-hours."]}}